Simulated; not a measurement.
{"material": "W on GaN(0001)", "family": "contacts to nitride semiconductors", "design": {"semiconductor": "GaN", "face": "(0001)", "contact": "W"}, "name": "W on GaN(0001)", "semiconductor": "GaN", "semiconductor_face": "(0001)", "contact": "W", "contact_structure": "bcc", "contact_space_group": "Im-3m", "spin": "none, so any magnetic order is left out", "terminating_element": null, "segregated_element": null, "method": "Periodic cells of alternating semiconductor and contact, each with two interfaces and its own orientation of the contact, which takes the strain. The learned potential PET-MAD chose each cell's endings and arrangement. Our DFT code then relaxed all but the semiconductor's middle in r²SCAN (PAW, 480 eV). A barrier joins r²SCAN's Fermi level to the bulk's HSE06 band edges through the electrostatic potential in that middle, with spin–orbit coupling in the valence edge. It is the named face's, and the interface energy is the mean of that face's and the opposite one's. The interface energy is against the bulk semiconductor and the strained contact, whose strain energy is the learned potential's, at the chemical potentials given, and against the pure element for any added atoms. A relaxation has settled once its forces are under 0.12 eV/Å and the next step promises under 0.03 eV, or once they are under 0.35 eV/Å and two steps have gained under 0.03 eV.", "check_against_measurements": {"summary": "This method failed its comparison with measurements on such contacts. Against published electron barriers of 13 contacts on GaN and AlN, it was 1.16 eV off (root mean square), though studies of n-type and p-type layers differ by more than that among themselves. Within one study, the difference between two contacts was 1.00 eV off, which is worse than the 0.42 eV of predicting none. AlGaN₂, BN, most compounds and interface energies are unchecked. That comparison came before the search was made to favour stoichiometric faces, and a rerun of most of its cases was still worse than predicting none. The calculated gaps of GaN and AlN are 3.15 and 5.61 eV, against a measured 3.43 (Liu et al., MRS Proceedings) and 6.02 (Physical Review B 82, 075208, 2010). So these values are this method's, and aren't known to be a real contact's.", "properties": {}}, "notes": ["with one cell, the barrier is that of the arrangement found, and another search could give a different one", "on this polar face the barrier is rough, as the potential's slope in the semiconductor's middle is followed in a straight line to the face", "every interface is clean and at 0 K; the search lets the outer 3 to 4 Å of each crystal mix, which for a reactive metal can take up most or all of the contact, as that may be only 11 Å thick", "the search is short and can miss the lowest arrangement, and the barriers have no image lowering or band bending", "the k-mesh is shifted to leave out the zone's centre, so states at a band's very edge aren't sampled; a negative barrier means that the Fermi level lies in the band, and its size is rough", "VASP supplied the band edges' small steps from the k-mesh to the true extrema, and the spin–orbit shift", "the search could add or remove outer atoms, so the element that meets the contact needn't be the one that usually ends this face"], "electron_barrier_eV": 0.4, "hole_barrier_eV": 2.75, "hse06_band_gap_eV": 3.15, "interface_energy_J_per_m2": 2.08, "values_are": "means over the cells", "cells_without_a_result": 0, "barrier_standard_error_eV": 0.27, "barrier_standard_error_is": "from the 0.27 eV by which such a contact's cells usually scatter", "chemical_potentials_against_the_elements_eV": {"Ga": -0.65, "N": -0.65, "W": 0.0}, "cells": [{"contact_face": "(110)", "contact_strains_percent": [2.7, 0.6], "area_angstrom2": 44.0, "formula": "Ga39N41W36", "electron_barrier_eV": 0.4, "hole_barrier_eV": 2.75, "interface_energy_J_per_m2": 2.08, "rough_electron_barrier_at_the_opposite_face_eV": 1.75, "k_mesh": [6, 4, 1], "largest_force_eV_per_angstrom": 0.086, "relaxation_settled": true, "thickest_mixed_layer_angstrom": 0.0, "contact_atoms": 36, "contact_atoms_over_3.6_angstrom_from_the_semiconductors": 20, "structure_from_the_learned_potential": {"lattice_angstrom": [[0.0, 5.523, 0.0], [-7.971, -2.761, 0.0], [3.584, 0.035, 34.361]], "species": ["W", "W", "W", "W", "W", "W", "W", "W", "W", "W", "W", "W", "Ga", "Ga", "Ga", "Ga", "N", "N", "N", "N", "N", "Ga", "Ga", "Ga", "Ga", "Ga", "N", "N", "N", "N", "N", "Ga", "Ga", "Ga", "Ga", "Ga", "N", "N", "N", "N", "N", "Ga", "Ga", "Ga", "Ga", "Ga", "N", "N", "N", "N", "N", "Ga", "Ga", "Ga", "Ga", "Ga", "N", "N", "N", "N", "N", "Ga", "Ga", "Ga", "Ga", "Ga", "N", "N", "N", "N", "N", "Ga", "Ga", "Ga", "Ga", "Ga", "N", "N", "N", "N", "N", "Ga", "Ga", "Ga", "Ga", "Ga", "N", "N", "N", "N", "N", "W", "W", "N", "W", "W", "W", "W", "W", "W", "W", "W", "W", "W", "W", "W", "W", "W", "W", "W", "W", "W", "W", "W", "W", "W"], "cartesian_positions_angstrom": [[-4.394, 0.04, -14.311], [-1.715, 3.766, -14.293], [-7.052, 1.9, -14.296], [-7.044, -0.872, -14.282], [-4.373, 2.803, -14.256], [-1.744, 1.002, -14.247], [-3.058, 1.898, -12.098], [-5.678, 0.913, -12.122], [-3.076, -0.871, -12.11], [-0.417, 2.899, -12.082], [-5.738, -1.82, -12.091], [-0.371, 0.086, -12.035], [-4.568, -0.543, -10.022], [-6.591, 1.944, -10.024], [-1.689, 4.387, -9.99], [-7.982, -1.07, -9.929], [-4.765, -0.867, -8.133], [-6.411, 1.858, -8.113], [-1.593, 4.563, -8.08], [-7.954, -0.948, -8.045], [-3.178, 1.834, -8.09], [-4.726, 2.759, -7.538], [-3.168, 0.059, -7.455], [-1.648, 2.718, -7.442], [-6.358, 0.012, -7.454], [-0.016, 5.492, -7.408], [-6.371, 0.007, -5.517], [-3.185, -0.01, -5.501], [-4.792, 2.772, -5.548], [-0.004, -0.004, -5.486], [-1.585, 2.759, -5.492], [0.003, 1.847, -4.861], [-4.778, -0.927, -4.872], [-6.363, 1.849, -4.867], [-1.601, 4.595, -4.855], [-3.197, 1.843, -4.881], [0.0, 1.841, -2.917], [-4.783, -0.92, -2.917], [-6.377, 1.841, -2.917], [-1.594, 4.602, -2.917], [-3.188, 1.841, -2.917], [-6.377, 0.0, -2.277], [-3.188, 0.0, -2.277], [-4.783, 2.761, -2.277], [0.0, 0.0, -2.277], [-1.594, 2.761, -2.277], [-6.377, 0.0, -0.32], [-3.188, 0.0, -0.32], [-4.783, 2.761, -0.32], [0.0, 0.0, -0.32], [-1.594, 2.761, -0.32], [0.0, 1.841, 0.32], [-4.783, -0.92, 0.32], [-6.377, 1.841, 0.32], [-1.594, 4.602, 0.32], [-3.188, 1.841, 0.32], [0.0, 1.841, 2.277], [-4.783, -0.92, 2.277], [-6.377, 1.841, 2.277], [-1.594, 4.602, 2.277], [-3.188, 1.841, 2.277], [-6.377, 0.0, 2.917], [-3.188, 0.0, 2.917], [-4.783, 2.761, 2.917], [0.0, 0.0, 2.917], [-1.594, 2.761, 2.917], [-6.377, -0.008, 4.89], [-3.191, -0.008, 4.89], [-4.784, 2.78, 4.88], [0.008, -0.004, 4.869], [-1.605, 2.759, 4.869], [-0.018, 1.836, 5.487], [-4.783, -0.911, 5.549], [-6.364, 1.84, 5.49], [-1.579, 4.598, 5.489], [-3.204, 1.841, 5.489], [-3.23, 1.84, 7.438], [-6.341, 1.837, 7.44], [-0.062, 1.831, 7.445], [-1.539, 4.592, 7.449], [-4.784, -0.883, 7.582], [-7.915, 2.767, 8.068], [-1.657, 2.765, 8.067], [-6.466, 0.015, 8.084], [-3.104, 0.022, 8.084], [-4.785, 2.768, 8.137], [-2.21, 2.868, 9.952], [-7.352, 2.847, 9.954], [-2.43, 0.135, 9.956], [-7.131, 0.089, 9.957], [-4.782, 2.838, 10.143], [-3.35, 4.188, 11.07], [-6.21, 1.529, 11.085], [-4.78, 0.095, 11.112], [-6.241, -1.374, 11.127], [-3.324, 1.571, 11.145], [-0.857, 0.11, 11.26], [-0.736, 2.856, 11.261], [-4.784, 0.095, 13.368], [-2.152, 3.754, 13.429], [-7.418, 1.964, 13.435], [-4.783, 2.863, 13.458], [-7.444, -0.814, 13.48], [-2.121, 1.009, 13.486], [-6.111, 1.013, 15.641], [-3.469, 1.934, 15.644], [-0.797, 2.861, 15.674], [-6.105, -1.74, 15.643], [-3.459, -0.819, 15.645], [-0.803, 0.093, 15.673], [-4.79, 0.092, 17.864], [-2.133, 1.013, 17.871], [-7.439, -0.82, 17.872], [-4.785, 2.861, 17.862], [-2.137, 3.768, 17.864], [-7.44, 1.941, 17.872]]}, "structure_relaxed_in_r2scan": {"lattice_angstrom": [[0.0, 5.523, 0.0], [-7.971, -2.761, 0.0], [3.573, 0.025, 34.315]], "species": ["W", "W", "W", "W", "W", "W", "W", "W", "W", "W", "W", "W", "Ga", "Ga", "Ga", "Ga", "N", "N", "N", "N", "N", "Ga", "Ga", "Ga", "Ga", "Ga", "N", "N", "N", "N", "N", "Ga", "Ga", "Ga", "Ga", "Ga", "N", "N", "N", "N", "N", "Ga", "Ga", "Ga", "Ga", "Ga", "N", "N", "N", "N", "N", "Ga", "Ga", "Ga", "Ga", "Ga", "N", "N", "N", "N", "N", "Ga", "Ga", "Ga", "Ga", "Ga", "N", "N", "N", "N", "N", "Ga", "Ga", "Ga", "Ga", "Ga", "N", "N", "N", "N", "N", "Ga", "Ga", "Ga", "Ga", "Ga", "N", "N", "N", "N", "N", "W", "W", "N", "W", "W", "W", "W", "W", "W", "W", "W", "W", "W", "W", "W", "W", "W", "W", "W", "W", "W", "W", "W", "W", "W"], "cartesian_positions_angstrom": [[-4.371, 0.064, -14.288], [-1.705, 3.783, -14.275], [-7.031, 1.916, -14.274], [-7.032, -0.847, -14.269], [-4.362, 2.818, -14.244], [-1.722, 1.024, -14.237], [-3.039, 1.929, -12.043], [-5.659, 0.935, -12.115], [-3.057, -0.836, -12.119], [-0.417, 2.908, -12.077], [-5.721, -1.806, -12.075], [-0.352, 0.104, -12.042], [-4.544, -0.554, -10.016], [-6.636, 1.932, -10.026], [-1.662, 4.402, -9.996], [-8.024, -1.079, -9.926], [-4.769, -0.876, -8.133], [-6.418, 1.852, -8.111], [-1.596, 4.565, -8.076], [-7.964, -0.952, -8.042], [-3.182, 1.827, -8.091], [-4.738, 2.752, -7.559], [-3.172, 0.048, -7.459], [-1.65, 2.72, -7.451], [-6.365, 0.006, -7.464], [-0.019, 5.49, -7.405], [-6.375, 0.003, -5.514], [-3.187, -0.011, -5.494], [-4.795, 2.768, -5.548], [-0.007, -0.006, -5.477], [-1.589, 2.757, -5.488], [0.0, 1.845, -4.869], [-4.782, -0.93, -4.882], [-6.366, 1.845, -4.877], [-1.604, 4.592, -4.862], [-3.201, 1.841, -4.891], [0.0, 1.841, -2.917], [-4.783, -0.92, -2.917], [-6.377, 1.841, -2.917], [-1.594, 4.602, -2.917], [-3.188, 1.841, -2.917], [-6.377, 0.0, -2.277], [-3.188, 0.0, -2.277], [-4.783, 2.761, -2.277], [0.0, 0.0, -2.277], [-1.594, 2.761, -2.277], [-6.377, 0.0, -0.32], [-3.188, 0.0, -0.32], [-4.783, 2.761, -0.32], [0.0, 0.0, -0.32], [-1.594, 2.761, -0.32], [0.0, 1.841, 0.32], [-4.783, -0.92, 0.32], [-6.377, 1.841, 0.32], [-1.594, 4.602, 0.32], [-3.188, 1.841, 0.32], [0.0, 1.841, 2.277], [-4.783, -0.92, 2.277], [-6.377, 1.841, 2.277], [-1.594, 4.602, 2.277], [-3.188, 1.841, 2.277], [-6.377, 0.0, 2.917], [-3.188, 0.0, 2.917], [-4.783, 2.761, 2.917], [0.0, 0.0, 2.917], [-1.594, 2.761, 2.917], [-6.376, -0.01, 4.89], [-3.19, -0.009, 4.89], [-4.784, 2.778, 4.881], [0.008, -0.007, 4.868], [-1.604, 2.755, 4.868], [-0.017, 1.832, 5.493], [-4.783, -0.914, 5.554], [-6.365, 1.838, 5.497], [-1.579, 4.594, 5.495], [-3.202, 1.839, 5.496], [-3.225, 1.838, 7.443], [-6.344, 1.834, 7.444], [-0.06, 1.824, 7.446], [-1.537, 4.587, 7.449], [-4.783, -0.886, 7.578], [-7.915, 2.761, 8.088], [-1.652, 2.761, 8.084], [-6.468, 0.011, 8.094], [-3.098, 0.018, 8.096], [-4.784, 2.764, 8.146], [-2.223, 2.871, 9.96], [-7.345, 2.85, 9.963], [-2.413, 0.144, 9.947], [-7.147, 0.095, 9.948], [-4.786, 2.834, 10.141], [-3.362, 4.204, 11.062], [-6.202, 1.517, 11.089], [-4.78, 0.1, 10.992], [-6.21, -1.378, 11.117], [-3.352, 1.582, 11.134], [-0.86, 0.107, 11.25], [-0.733, 2.858, 11.243], [-4.779, 0.102, 13.38], [-2.144, 3.752, 13.408], [-7.426, 1.974, 13.415], [-4.781, 2.869, 13.42], [-7.44, -0.805, 13.453], [-2.123, 1.009, 13.459], [-6.098, 1.015, 15.616], [-3.461, 1.948, 15.63], [-0.799, 2.868, 15.65], [-6.105, -1.743, 15.628], [-3.466, -0.808, 15.617], [-0.793, 0.099, 15.651], [-4.782, 0.1, 17.835], [-2.129, 1.026, 17.839], [-7.436, -0.816, 17.848], [-4.784, 2.866, 17.84], [-2.131, 3.782, 17.845], [-7.436, 1.942, 17.842]]}}], "notes_on_the_results": {"known_limit": "This design's search didn't favour stoichiometric faces.", "notes": ["in cell 1 one or more of the contact's atoms have at least four N neighbours, as in their nitride, which the mixed layer's thickness can miss; the barrier is that of this reacted interface", "the chemical potentials given are in the middle of the range that the two crystals allow; the search could add or remove atoms at those, as if from a reservoir, and the interface energy includes what that gained; had the two crystals been their only source, with pure elements left over, the same cells would give about 2.3 J/m², or less if those elements reacted in turn"]}, "run_times": ["structure search with the learned potential PET-MAD, 2 runs (70 to 116 atoms): 270 to 670 s each on 16 vCPUs (AMD EPYC).", "r²SCAN relaxation in our DFT code (116 atoms): 140 s on 16 vCPUs (AMD EPYC).", "r²SCAN single point in our DFT code (116 atoms): 915 s on 16 vCPUs (AMD EPYC)."]}